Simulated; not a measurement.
{"formula": "HgCd2O3", "space_group": "R-3m", "property": "point defect", "of": {"defect": "Li on Hg's site"}, "method": {"name": "r²SCAN supercell at one k-point, searched from several starting structures in PBEsol, relaxed in VASP, given its energies by single points in our DFT code, corrected for its size, and set against HSE06's band edges", "program": "VASP 6.6.1 for the supercells' structures, with our DFT code for their energies, our DFT code for the band edges and the permittivity, and pydefect 0.10.1 for the correction", "known_error": "Twenty-four acceptors' levels were 0.26 eV from measured ones on average, and mostly too deep, and localised holes were up to 0.8 eV too deep; formation energies were 0.5 eV off for Schottky and Frenkel pairs, nearly all in halides, and a like calculation of neutral oxygen vacancies was 0.8 eV off. All those tests but the oxygen vacancies' had VASP's energies for the supercells, and not our DFT code's. The cells weren't relaxed again in our DFT code, which would usually change the energies only slightly."}, "notes": ["Charges from +1 to −1 were calculated, in a supercell of 54 atoms whose images lie 10.3 Å apart. There, at one mean-value k-point, away from Γ, VASP relaxed nine defect structures with PBEsol, and then, with r²SCAN, the best at each charge that the defect held. A relaxation stops, often at its first step in the second functional, once it is predicted to gain under 4 meV more in the first or 8 meV in the second, and that gain is counted. One that runs out of steps may have up to 50 meV left. The size correction (after Kumagai and Oba) uses a static permittivity of 11.8 to 12.6 by axis.", "The remaining notes are on the crystal's structure and ground state.", "The gap of an oxide of Zn, Cd, In or tetravalent Sn in r²SCAN is often half the real one."], "caution": "Some of these results are doubtful; see the notes after them.", "values": {"host_band_gap_eV": 1.31, "stable_charges": null, "transition_levels": [{"charges": "+1/0", "above_valence_band_eV": null, "below_conduction_band_eV": null}, {"charges": "0/-1", "above_valence_band_eV": null, "below_conduction_band_eV": null}], "formation_energy_with_fermi_level_at_valence_band_top_eV": {"+1": null, "0": 2.54, "-1": 2.94}, "formation_energy_with_fermi_level_in_mid_gap_eV": null, "growth_for_these_energies": {"chemical_potentials_from_elements_at_0_K_eV": {"Li": -2.8, "Hg": 0.0}, "in_equilibrium_with": ["the phases into which the crystal would decompose, in its place", "elemental Hg", "solid CdO from the Materials Project", "solid HgCdO₂ from the Materials Project", "solid Li₂HgO₂ from our own calculations"]}, "unpaired_electrons": {"+1": null, "0": 1, "-1": 0}}, "structure": {"cell": {"a": 3.42, "c": 26.827}, "sites": [["Hg", "3a", 0, 0, 0], ["Cd", "6c", 0, 0, 0.2161], ["O", "3b", 0, 0, 0.5], ["O", "6c", 0, 0, 0.0736]], "relaxed_in": "r²SCAN", "starting_structure": "a calculated one from the Alexandria database"}, "ground_state": {"method": "r²SCAN", "program": "our DFT code", "energy_above_hull_meV_per_atom": 7, "magnetic_order": "none"}, "notes_on_the_results": {"notes": ["Aligned by the mean electrostatic potential, HSE06's valence-band top lies 0.66 eV below r²SCAN's, and its conduction-band bottom 0.26 eV above r²SCAN's, whose gap is 0.39 eV with the supercell's settings. These values leave out spin–orbit coupling, which widens the ground state's gap by 0.03 eV. Unless it is said below, a deep level stays put while those edges move, so its depth changes by that edge's shift.", "The formation energies and levels are from single points in our DFT code with r²SCAN, at the same k-point, on the structures that VASP relaxed: the perfect cell's and the defect's at charges of +1 and −1, and also as the trapped hole distorts it. The elements' energies are our DFT code's too, as the chemical potentials are. The structures, the spins, the orbitals that decide which states count and the relaxation that follows a capture are VASP's. So are r²SCAN's own gap and band edges above.", "The level (+1/0) isn't settled, since if the localised hole comes out too deep, it comes out too near the valence band. At the level (0/−1) the hole is localised on a single O (one with 3 Cd and 1 Li neighbours), though it is at the point of spreading. Its energy is taken from the orbital that it empties, in the distorted cell with that orbital filled, since r²SCAN would spread it out, and moves with the valence-band top from r²SCAN to HSE06. In our tests holes that spread this far over their neighbours came out 0.2 to 0.3 eV too deep in a cell of the usual size.", "At a charge of −1, it has 2 O at 1.82 Å, where Hg had 2 O at 1.98 Å. At a charge of +1, it has 2 O at 1.76 to 1.87 Å, where Hg had 2 O at 1.98 Å, and 2 O atoms have moved 0.9 to 1.2 Å off their sites, and two O have formed a bond of 1.52 Å. At a charge of 0 the defect has the localised hole. 29% of its orbital is on one O, with 25% in all on three more O and 9% on one Cd, up to 4.7 Å away. The first O's bond to Li, of 1.82 Å, lengthens by 0.08 Å, and its 3 bonds to Cd, of 2.27 Å, change by between −0.02 and +0.05 Å.", "By these energies the crystal can't form from O₂ at 1000 K and 1 bar (−1.10 eV for O), so, of the growths that its competing phases allow, the one that needs the least of that gas is taken, whether or not it is the best. These energies put the crystal 7 meV per atom above its competing phases of other formulas, which is within the functional's error, so it is taken as level with them, which narrows the chemical potentials' range or fixes them.", "The following capture's numbers are only for information, and aren't settled, since the carrier is loosely trapped, and in GaN such a one's emission came out 0.8 eV too low. At a charge of 0 the defect can capture an electron from the conduction-band bottom, which frees 0.92 eV. The atoms then move, by 1.7 amu^½ Å in mass-weighted distance, and give 0.28 eV to phonons, so the emission peaks at 0.63 eV. Of that relaxation, 0.15 eV is the correction for the cell's size, mostly for the ions' polarisation beyond it. The motion and its forces are only those within the cell. By the forces that set off that motion, the phonons' mean energy is 49 meV, and so the Huang–Rhys factor is 5.7. That makes the band 0.28 eV wide at half its height in the cold, and 0.32 eV at 300 K. The two states' parabolas cross 0.36 eV up, which is the classical barrier to capture without light. Any error in HSE06's gap passes into these energies.", "The charge 0 is stable by only 0.17 eV, which is within this method's error, so it may not be stable at all. This Li has no valence electron left to give once the defect's charge is −1, so at +1 the further holes are on the host's atoms. Only the nearest neighbours are listed, so longer bonds may be left out.", "With two or more holes, this defect may have a lower structure than the search found, since two O atoms can then bond, and not every pair was tried. So the values that this is likeliest to change aren't given, and the others are for the structures that were found."]}, "run_times": {"this_property": ["Our DFT code, r²SCAN single point, 5 runs: from 15 s (6 atoms, 98 k-points) to 41 s (54 atoms, 1 k-point, charged cell) on 4 vCPUs (Intel Xeon), summing to 2.4 min.", "Our DFT code, HSE06 single point with band energies, 2 runs (6 atoms, 169 k-points): 24 s (bands at 1 k-point) and 40 s (bands at 3 k-points) on 16 vCPUs (AMD EPYC).", "Our DFT code, r²SCAN single point with band energies, 2 runs (6 atoms, 432 k-points): 6 s (bands at 4 k-points) and 12 s (bands at 19 k-points) on 4 vCPUs.", "Our DFT code, r²SCAN DFPT Γ-point phonons, permittivity and Born charges with their ground state (6 atoms, 512 k-points, 1,352-point k-mesh for the density and further k-points of its own for the field's response): 15 min on 4 vCPUs (Intel Xeon Platinum 8488C).", "pydefect, finite-size charge corrections, 12 runs: 2 to 3 s each on 4 vCPUs, summing to 25 s.", "Its runs, timed or not, include those on the perfect crystal, and any on an element, but not those behind its hull of competing phases."]}}